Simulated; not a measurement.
{"formula": "CuCo2F6", "space_group": "P4_2/mnm", "property": "magnetic ordering temperature, exchange couplings and magnons", "method": {"name": "r²SCAN+U (U = 2.3 eV on Co) fit to collinear orders' energies, with a classical Monte Carlo", "program": "The DFT code and UppASD 6.0.2", "known_error": "On oxides and fluorides with a U it was mostly too low, and came within a quarter of the measured ordering temperature for 7 of 9 in our first test but only 1 of 11 in a second, where it gave 0.1 to 2 times the measured one, and it was far too high for a ferromagnetic iodide."}, "notes": ["The couplings are from the energies of collinear orders, with the relaxed crystal held. 23 runs were made, in cells of up to 36 atoms. The k-meshes have 60 to 100 points.", "The Curie–Weiss temperature is much rougher than an ordering temperature, and can have the wrong sign where couplings compete.", "With a U the couplings and magnons may still be too strong. Classical spins order too low, which can hide that in the temperature.", "The remaining notes are on the crystal's structure and ground state.", "r²SCAN+U can choose the wrong magnetic order, or give one to a crystal that really has none."], "caution": "Some of these results are doubtful; see the notes after them.", "values": {"neel_temperature_K": null}, "structure": {"cell": {"a": 4.616, "c": 9.682}, "sites": [["Cu", "2a", 0, 0, 0], ["Co", "4e", 0, 0, 0.3332], ["F", "4f", 0.2948, 0.2948, 0], ["F", "8j", 0.3031, 0.3031, 0.3315]], "relaxed_in": "r²SCAN+U (U = 2.3 eV on Co)", "starting_structure": "a calculated one from the Alexandria database"}, "ground_state": {"method": "r²SCAN+U", "program": "dft", "energy_above_hull_meV_per_atom": 15, "magnetic_order": "antiferromagnetic"}, "notes_on_the_results": {"notes": ["This fit gave KCuF₃ five times its measured temperature, so with spins on Cu none of the figures below is given as a value.", "They are fitted to E = −Σ J e·e over pairs of unit vectors, so a positive J favours parallel spins. There are 16 couplings, out to 6.5 Å, which take in those of longer bonds. Of the couplings, 3 are too small to tell from none, and taken as none. The fit misses the energies by 0.04 meV per spin, where those energies span 20 meV per spin. The spins are Cu 1.0 and Co 3.0 μB, by the orders' net moments.", "The chief couplings in meV, each with the first atom's number of such neighbours and how their spins lie: Cu–Co +3.18 (2 at 3.23 Å, parallel), −5.51 (4 at 3.64 Å, opposed), −0.72 (4 at 3.64 Å, opposed), −0.11 (8 at 5.63 Å, parallel); Co–Co −1.49 (1 at 3.23 Å, parallel), −1.44 (4 at 3.64 Å, opposed), −0.03 (4 at 5.63 Å, parallel), +0.03 (8 at 5.84 Å, opposed), −0.11 (1 at 6.45 Å, parallel), −0.38 (2 at 6.53 Å, parallel); Cu–Cu +0.07 (4 at 4.62 Å, parallel), −0.71 (2 at 6.53 Å, parallel).", "All of one atom's couplings add up to: Cu +29.3, Co +18.2 meV. In such a sum each counts as positive where it favours this order. In the model, parallel spins lie 20 meV per spin above this order, with the structure held.", "In the model this order is stable against every small turn, so no spiral, canting or other order lies lower.", "In a classical Monte Carlo (UppASD) it orders at 59 K, against 87 K in mean field. The Curie–Weiss temperature is −53 K.", "Magnons, by UppASD's linear spin-wave theory without anisotropy: their band is 59 meV wide, and long waves travel at 3.9 km/s.", "With the same couplings, quantum spins that all had one S would have mean-field and Curie–Weiss temperatures (S + 1)/S times as large as these classical ones. But the model's moments differ in size, and if the real spins do too, no such factor holds.", "The remaining notes are on the crystal's structure and ground state.", "The crystal has moments on Cu, which has no U, and in our tests on such compounds the gap in r²SCAN+U was typically a third of HSE06's."]}, "run_times": {"this_property": ["r²SCAN+U single point, 5 runs (18 atoms, 100 k-points, spin-polarised): 21 to 32 s each on 4 vCPUs (AMD EPYC), summing to 2.2 min.", "r²SCAN+U single point, 18 runs (36 atoms, spin-polarised): from 15 s (75 k-points) to 54 s (60 k-points) on 16 vCPUs (AMD EPYC), summing to 9.1 min.", "UppASD, classical Heisenberg Monte Carlo temperature scan with the model's ground state and spin waves (6 spins and 82 couplings per cell, supercells of some thousands of spins): 15 s on 16 vCPUs (Intel Xeon).", "Together these used 2.7 vCPU-hours."]}}